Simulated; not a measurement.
{"formula": "LiY(BH4)4", "space_group": "P-42m", "property": "second-order optical susceptibility", "method": {"name": "r²SCAN perturbation theory to third order, for the electrons at low frequency with the ions held, on the structure from r²SCAN+rVV10", "program": "The DFT code, with our own scripts for the figures over directions", "known_error": "In our tests on 17 crystals with gaps over 1.5 eV in r²SCAN, a main entry was typically 15% from the one measured with infrared light and at worst 3 times it, in NaNO₂, and small entries were far rougher."}, "notes": ["The response has local fields but no excitons, and keeps r²SCAN's own gap, which is about 6.2 eV on its k-mesh, though a mesh can miss the band edges.", "d is half of χ⁽²⁾, in Voigt's notation with x, y and z along a, b and c. Symmetry, and Kleinman's at low frequency, gives the entries that aren't listed, and all change sign in the inverted crystal.", "A powder's d is Kurtz and Perry's root mean square over orientations, which ignores phase matching. The largest d is a size, without its sign.", "Miller's ratio is the powder's d over the cube of the mean linear susceptibility.", "The groups that contain hydrogen are held in one orientation here. In a real crystal such groups often turn or are disordered, which can average their share of the effect away.", "The remaining notes are on the crystal's structure and ground state.", "The gap in r²SCAN+rVV10 is typically 20 to 30% too narrow, by our tests."], "structure": {"cell": {"a": 6.127, "c": 5.538}, "sites": [["Li", "1a", 0, 0, 0], ["Y", "1d", 0.5, 0.5, 0], ["B", "4n", 0.2517, 0.2517, 0.2197], ["H", "4n", 0.131, 0.131, 0.3258], ["H", "4n", 0.2344, 0.2344, 0.9974], ["H", "8o", 0.2131, 0.4442, 0.2664]], "relaxed_in": "r²SCAN+rVV10", "starting_structure": "a calculated one from the Materials Project"}, "values": {"powder_d_pm_per_V": 1.13, "largest_d_with_pump_and_harmonic_polarised_alike_pm_per_V": 1.54, "light_polarised_for_that_d": "at θ = 55° from z and φ = 45° from x", "d_pm_per_V": {"d14": 1.34}, "refractive_indices_for_light_polarised": {"across c": 1.612, "along c": 1.539}, "miller_ratio_pm_per_V": 0.32}, "ground_state": {"method": "r²SCAN+rVV10", "program": "dft", "energy_above_hull_meV_per_atom": 15, "magnetic_order": "none"}, "run_times": {"this_property": ["r²SCAN DFPT Raman tensors and χ⁽²⁾ with their ground state (22 atoms, 3×3×3 k-mesh, 4×4×4 k-mesh for the density and further k-points of its own for the field's response): 32 s on 16 vCPUs (Intel Xeon)."]}}